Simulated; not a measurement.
{"material": "amorphous SiO₂/largely crystalline HfO₂ with an oxide layer of 50% La and 50% Li", "family": "dipole layers between amorphous silica and largely crystalline hafnia", "design": {"dopant": "La", "codopant": "Li", "share": 50}, "added_cations_1e14_per_cm2": {"La": 3.63, "Li": 3.63}, "method": "Learned potentials made this structure. NEP89 quenched the two films, and PET-MAD relaxed them, and then, with every mass set to 25 u, melted the middle of the stack at 5000 K, held it at 3200 K for 4.5 ps, cooled it to 1400 K in 9 ps and then to 100 K, and relaxed it. r²SCAN at 500 eV (PAW, Γ point, dipole correction) then relaxed it for up to 12 steps, towards 0.12 eV/Å. Atoms tagged 0 stayed where the potentials put them, and those tagged 2 moved as one body. The undoped stacks' and crystalline oxides' values were calculated beforehand in the DFT code, with the same PAW files. A threshold shift is the vacuum step of a blank, which is the same stack with a layer of HfO₂, less this stack's.", "check_against_measurements": "This method missed its check: for six elements, differences between mean shifts were 0.32 V off, where 0.25 was allowed and predicting no change gives 0.44. That supports a large change's direction, and not its size. The other quantities are unchecked. No measured shift was compared for Li.", "limits": "There is no silicon channel, gate metal or fixed charge, and the layer was put at the interface by hand. The potentials have no explicit long-range electrostatics. PET-MAD's energies favour large dipoles more than r²SCAN's do, so it probably exaggerates differences between layers. The slab's free faces can set its gap. The melt's height is fixed by an assumed volume for each oxide, which the added thickness mostly repeats.", "note": "This is one small glass. Its step scatters from glass to glass by 0.6 to 1.2 V, depending on the layer, so only the mean of many is a prediction. A state's shares are as the DFT code divides it among the atoms, and another division would give other shares.", "zero_of_the_shifts": "The blank only adds HfO₂ to HfO₂, which should shift nothing, yet its vacuum step lies 0.26 ± 0.05 V from that of the stack with no layer, for an unknown cause. So the zero of these shifts is unsure by about that much, and those from the blank were mostly more negative than the measured ones.", "threshold_shift_of_all_cells_V": {"mean": -0.989, "standard_error": 0.079, "cells": 128, "mean_from_the_stack_with_no_layer": -0.724}, "r2SCAN": {"vacuum_step_hafnia_less_silica_eV": -0.888, "slab_gap_eV": 4.071, "highest_filled_state_shares": {"O": 0.93, "Si": 0.0, "Hf": 0.04, "La": 0.01, "Li": 0.01}, "lowest_empty_state_shares": {"O": 0.53, "Si": 0.34, "Hf": 0.1, "La": 0.01, "Li": 0.01}, "threshold_shift_V": -0.772, "largest_force_left_eV_per_angstrom": 0.092, "dopants": {"La": {"effective_coordination_number": 4.79, "oxygen_bond_angstrom": 2.438, "share_of_its_oxygens_on_Si": 0.36, "share_of_its_oxygens_on_Hf": 0.77}, "Li": {"effective_coordination_number": 3.44, "oxygen_bond_angstrom": 1.947, "share_of_its_oxygens_on_Si": 0.57, "share_of_its_oxygens_on_Hf": 0.57}}, "Si_O_Si_bridges": 41, "oxygens_on_one_Si": 14, "O_O_bonds": 0}, "structure_from_the_learned_potentials": {"cell_angstrom": [10.5, 10.5, 28.0], "elements": "O O O O O O Si O O O O Si O Si O O O O O O Si Si O O O Si O O Si Si O O Si O O O Si Si O O O Si O Si O Si O O O O O Si Si Si O O Si Si O Si O Si O Si O O O Si O O O Si O Hf Hf O O Hf O Hf Hf O O Hf O O Hf O O O O O Hf Hf Hf O O O O O O Hf O Hf O O O Hf O Hf O Hf Hf Hf O O Hf O O O O O O Hf O O O O O O O O Hf O O O Hf Hf O O Hf Hf O O La Li O O La O O Li O O Li Li La O La O", "tags": "0111001010010010101010111001010000101100101101000110011100100100110111011222112211222222211111112221222212221112211111212111122211211221212221111111111111111111", "positions_angstrom": [[5.513, 0.102, 5.325], [9.443, 0.996, 9.734], [2.318, 6.736, 10.356], [6.312, 9.149, 11.992], [1.048, 9.253, 6.088], [4.401, 6.578, 8.213], [4.272, 3.795, 9.326], [0.268, 1.223, 5.284], [9.378, 2.733, 12.036], [9.171, 1.807, 7.27], [7.974, 6.078, 5.155], [6.309, 0.149, 11.401], [6.774, 4.021, 6.134], [9.333, 6.546, 7.897], [7.599, 0.998, 11.834], [2.059, 8.61, 8.402], [0.412, 8.426, 10.276], [5.366, 3.629, 8.215], [9.399, 6.404, 9.474], [2.837, 3.448, 8.775], [4.969, 7.797, 9.162], [8.251, 4.642, 5.934], [6.066, 7.19, 10.199], [8.446, 7.821, 11.333], [4.917, 0.859, 11.731], [6.03, 10.327, 8.339], [4.247, 4.987, 6.171], [6.436, 0.178, 9.803], [10.263, 1.562, 8.422], [2.122, 8.356, 10.084], [8.074, 7.434, 7.342], [4.642, 2.486, 5.916], [9.298, 1.867, 5.65], [9.106, 3.44, 5.212], [8.596, 9.118, 13.95], [2.879, 0.58, 5.824], [9.196, 1.308, 11.338], [1.703, 5.864, 11.567], [4.71, 0.629, 7.798], [7.489, 8.835, 5.229], [3.189, 8.872, 14.257], [4.408, 0.924, 6.208], [4.507, 3.877, 10.847], [2.25, 9.696, 13.163], [7.22, 0.104, 7.285], [3.902, 3.262, 15.612], [5.75, 8.758, 8.102], [9.016, 5.047, 7.323], [2.831, 7.26, 6.268], [2.897, 0.721, 13.466], [2.308, 9.338, 11.574], [1.318, 0.357, 6.204], [1.547, 7.996, 6.994], [1.742, 3.1, 10.012], [4.809, 6.246, 15.046], [1.568, 4.315, 11.064], [7.268, 7.373, 5.909], [4.265, 6.544, 6.591], [6.453, 6.717, 12.769], [5.257, 3.793, 6.603], [1.049, 0.831, 7.741], [6.852, 7.668, 11.54], [5.643, 7.14, 5.949], [7.098, 10.354, 5.673], [2.484, 1.948, 10.876], [3.878, 8.691, 9.946], [0.276, 7.023, 7.277], [9.814, 10.138, 13.653], [3.05, 4.332, 16.51], [0.424, 2.88, 9.136], [8.124, 0.929, 5.012], [9.86, 7.312, 10.737], [2.366, 9.659, 19.356], [0.49, 1.785, 22.558], [0.491, 7.04, 22.556], [5.743, 2.938, 22.979], [7.716, 4.816, 14.27], [6.744, 3.288, 17.547], [9.244, 8.19, 22.981], [9.241, 9.625, 21.452], [0.725, 0.347, 18.793], [0.452, 9.76, 17.17], [2.236, 8.187, 22.982], [7.49, 7.041, 22.561], [7.49, 0.536, 20.971], [3.99, 0.536, 20.969], [2.241, 4.374, 21.459], [5.741, 8.189, 22.988], [9.241, 5.747, 22.93], [3.429, 3.514, 14.08], [5.629, 1.54, 18.063], [0.201, 4.612, 17.251], [5.819, 5.121, 13.84], [3.902, 2.453, 12.401], [7.361, 0.293, 18.775], [6.113, 4.366, 19.173], [7.494, 3.262, 21.165], [3.991, 5.787, 20.974], [0.494, 5.778, 20.976], [7.565, 5.153, 17.162], [0.492, 3.253, 21.167], [3.99, 7.038, 22.56], [5.738, 0.498, 22.926], [2.24, 9.623, 21.451], [3.34, 1.828, 16.163], [0.49, 8.502, 21.158], [2.243, 5.745, 22.931], [5.742, 4.378, 21.455], [9.537, 0.931, 14.571], [4.07, 0.484, 18.746], [7.728, 9.632, 17.104], [5.74, 9.626, 21.457], [9.244, 4.376, 21.458], [7.387, 6.031, 18.915], [2.475, 1.713, 18.852], [9.207, 4.656, 19.418], [3.914, 10.488, 15.325], [5.646, 9.792, 19.398], [2.239, 2.935, 22.987], [8.451, 3.066, 16.11], [3.991, 3.261, 21.17], [9.231, 7.192, 18.789], [1.969, 4.51, 19.286], [1.81, 3.29, 17.758], [0.263, 1.986, 17.728], [9.24, 0.495, 22.925], [3.992, 8.509, 21.172], [0.49, 0.528, 20.973], [8.059, 2.076, 18.468], [5.518, 3.419, 15.782], [7.49, 5.788, 20.977], [8.993, 7.167, 15.989], [9.403, 8.578, 17.353], [9.241, 2.937, 22.984], [5.739, 5.747, 22.929], [1.661, 6.983, 17.823], [7.491, 1.792, 22.554], [0.358, 5.866, 18.865], [7.49, 8.509, 21.17], [2.239, 0.493, 22.923], [3.99, 1.788, 22.555], [9.162, 5.081, 15.716], [0.222, 5.099, 14.522], [0.11, 6.293, 11.789], [7.663, 2.281, 14.046], [10.102, 4.396, 12.702], [3.935, 9.69, 17.163], [9.959, 0.098, 12.087], [6.835, 8.401, 14.982], [0.789, 9.441, 13.849], [5.759, 0.04, 14.837], [9.462, 3.249, 18.196], [2.571, 6.01, 12.877], [5.928, 7.21, 18.431], [9.688, 1.545, 16.268], [3.423, 0.126, 10.668], [2.255, 6.264, 15.055], [5.704, 3.239, 12.998], [3.779, 7.535, 18.721], [9.292, 9.981, 19.249]]}, "structure_after_r2SCAN": {"cell_angstrom": [10.5, 10.5, 28.0], "elements": "O O O O O O Si O O O O Si O Si O O O O O O Si Si O O O Si O O Si Si O O Si O O O Si Si O O O Si O Si O Si O O O O O Si Si Si O O Si Si O Si O Si O Si O O O Si O O O Si O Hf Hf O O Hf O Hf Hf O O Hf O O Hf O O O O O Hf Hf Hf O O O O O O Hf O Hf O O O Hf O Hf O Hf Hf Hf O O Hf O O O O O O Hf O O O O O O O O Hf O O O Hf Hf O O Hf Hf O O La Li O O La O O Li O O Li Li La O La O", "tags": "0111001010010010101010111001010000101100101101000110011100100100110111011222112211222222211111112221222212221112211111212111122211211221212221111111111111111111", "positions_angstrom": [[5.513, 0.102, 5.325], [9.463, 0.937, 9.71], [2.335, 6.696, 10.325], [6.299, 9.075, 11.942], [1.048, 9.253, 6.088], [4.401, 6.578, 8.213], [4.276, 3.775, 9.332], [0.268, 1.223, 5.284], [9.425, 2.61, 12.024], [9.171, 1.807, 7.27], [7.974, 6.078, 5.155], [6.333, 0.082, 11.381], [6.774, 4.021, 6.134], [9.333, 6.546, 7.897], [7.659, 0.857, 11.845], [2.059, 8.61, 8.402], [0.439, 8.397, 10.263], [5.366, 3.629, 8.215], [9.432, 6.37, 9.467], [2.837, 3.448, 8.775], [4.992, 7.778, 9.156], [8.251, 4.642, 5.934], [6.089, 7.13, 10.164], [8.463, 7.81, 11.27], [4.95, 0.817, 11.691], [6.03, 10.327, 8.339], [4.247, 4.987, 6.171], [6.478, 0.174, 9.788], [10.263, 1.562, 8.422], [2.144, 8.324, 10.074], [8.074, 7.434, 7.342], [4.642, 2.486, 5.916], [9.298, 1.867, 5.65], [9.106, 3.44, 5.212], [8.744, 8.9, 13.843], [2.879, 0.58, 5.824], [9.243, 1.192, 11.324], [1.727, 5.84, 11.55], [4.71, 0.629, 7.798], [7.489, 8.835, 5.229], [3.345, 8.807, 14.16], [4.408, 0.924, 6.208], [4.504, 3.859, 10.854], [2.358, 9.638, 13.129], [7.22, 0.104, 7.285], [4.111, 3.128, 15.605], [5.75, 8.758, 8.102], [9.016, 5.047, 7.323], [2.831, 7.26, 6.268], [2.978, 0.673, 13.446], [2.342, 9.32, 11.533], [1.318, 0.357, 6.204], [1.547, 7.996, 6.994], [1.747, 3.075, 10.01], [4.952, 6.073, 15.013], [1.544, 4.282, 11.067], [7.268, 7.373, 5.909], [4.265, 6.544, 6.591], [6.549, 6.631, 12.723], [5.257, 3.793, 6.603], [1.049, 0.831, 7.741], [6.881, 7.614, 11.501], [5.643, 7.14, 5.949], [7.098, 10.354, 5.673], [2.509, 1.919, 10.851], [3.896, 8.662, 9.93], [0.276, 7.023, 7.277], [9.915, 9.98, 13.585], [3.32, 4.176, 16.563], [0.415, 2.873, 9.144], [8.124, 0.929, 5.012], [9.889, 7.287, 10.728], [2.624, 9.392, 19.284], [0.74, 1.512, 22.488], [0.74, 6.766, 22.486], [5.993, 2.665, 22.909], [7.823, 4.684, 14.236], [6.958, 3.061, 17.513], [9.494, 7.916, 22.91], [9.491, 9.351, 21.382], [0.973, 0.086, 18.717], [0.714, 9.467, 17.122], [2.485, 7.914, 22.912], [7.74, 6.768, 22.491], [7.74, 0.262, 20.901], [4.239, 0.262, 20.899], [2.49, 4.1, 21.389], [5.99, 7.916, 22.918], [9.49, 5.474, 22.859], [3.572, 3.476, 14.107], [5.852, 1.315, 18.026], [0.454, 4.37, 17.142], [5.949, 5.012, 13.754], [3.949, 2.394, 12.39], [7.593, 0.06, 18.712], [6.347, 4.13, 19.131], [7.744, 2.988, 21.094], [4.24, 5.513, 20.904], [0.743, 5.505, 20.906], [7.794, 4.925, 17.127], [0.742, 2.979, 21.097], [4.24, 6.764, 22.49], [5.987, 0.224, 22.856], [2.489, 9.349, 21.381], [3.501, 1.691, 16.107], [0.74, 8.229, 21.088], [2.493, 5.472, 22.86], [5.992, 4.105, 21.385], [9.583, 0.739, 14.524], [4.312, 0.228, 18.698], [7.962, 9.412, 17.036], [5.99, 9.353, 21.387], [9.494, 4.103, 21.388], [7.645, 5.802, 18.865], [2.704, 1.446, 18.786], [9.458, 4.381, 19.338], [4.089, 10.355, 15.258], [5.886, 9.534, 19.322], [2.488, 2.661, 22.917], [8.652, 2.88, 16.04], [4.24, 2.987, 21.1], [9.484, 6.933, 18.734], [2.186, 4.213, 19.225], [2.048, 3.012, 17.685], [0.49, 1.714, 17.646], [9.489, 0.222, 22.854], [4.241, 8.236, 21.101], [0.74, 0.255, 20.903], [8.296, 1.83, 18.378], [5.728, 3.197, 15.743], [7.739, 5.514, 20.906], [9.201, 6.963, 15.943], [9.63, 8.345, 17.324], [9.49, 2.664, 22.914], [5.988, 5.474, 22.859], [1.914, 6.713, 17.768], [7.74, 1.518, 22.484], [0.602, 5.577, 18.792], [7.739, 8.236, 21.1], [2.489, 0.219, 22.853], [4.239, 1.514, 22.485], [9.325, 4.877, 15.635], [0.36, 4.862, 14.418], [0.146, 6.286, 11.79], [7.713, 2.111, 14.042], [10.249, 4.217, 12.618], [4.17, 9.502, 17.059], [10.039, -0.016, 12.033], [7.035, 8.246, 14.993], [0.91, 9.354, 13.817], [5.933, -0.091, 14.763], [9.693, 3.01, 18.076], [2.644, 5.945, 12.83], [6.205, 6.983, 18.341], [9.883, 1.407, 16.164], [3.446, 0.11, 10.604], [2.383, 5.987, 15.042], [5.782, 3.121, 12.942], [4.035, 7.287, 18.636], [9.526, 9.721, 19.175]]}, "run_times": ["melt and quench of 2 cells with the learned potential PET-MAD, 64 runs (160 atoms): 3,018 to 5,734 s each on 4 vCPUs (AMD EPYC, Intel Xeon).", "r²SCAN relaxation, 128 runs (160 atoms): 147 to 932 s each on 16 vCPUs (AMD EPYC, Intel Xeon).", "HSE06 single point, 4 runs (160 atoms): 391 to 880 s each on 16 vCPUs (AMD EPYC, Intel Xeon)."]}